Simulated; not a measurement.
{"series": "Core levels of the products of the adsorption of the compounds MF3 on bare Pt(111)", "what_changes": "the central atom M", "about": "These values are gathered from the members' own records, and the series may have further members that aren't given here. A pair of members is compared in the methods that have both. The methods disagree on it if two put it in opposite orders, each by more than any stated margin, and it's otherwise too close to tell if one is within that margin. Signs are counted likewise. A percentage is null where the mean size is within the margin. Agreement between methods doesn't show that they're right.", "quantities": [{"quantity": "F 1s binding energy from the Fermi level, in eV", "methods_and_checks": ["Plane-wave PAW DFT in VASP 6.6.1, as the difference of total energies with and without a core hole, corrected on a surface for the hole's periodic images. Each functional takes the same structure, which r²SCAN+rVV10 in our DFT code relaxed, mostly from a learned potential's proposal. Each element's binding energies are tied to one measured line, so the functionals' agreement on their size shows little, and it's their changes between members that test them. The runs have a frozen core, and on our test molecules r²SCAN's 2p shifts of Al, Si, P and S were on average 6 to 7% larger than all-electron PySCF's, by up to 0.6 eV, and some metals' were off by as large a share or more. A small shift whose initial- and final-state parts nearly cancel can be off by a larger one. A member with unlike atoms of an element gives the sort that its note names. Unless the quantity names an element, that atom can be of another element from one member to the next, as the one that binds comes first. Outside metals each face has its own zero, its vacuum level, so a change of binding energy between faces includes that of their potentials, and spectra wouldn't show it as it stands. Members can differ in their site and coverage, and their own records have the known errors."], "members": [{"member": "NF3", "note": "1s of F, bonded to Pt of the surface; its sort is unchecked against measurements", "r²SCAN": 681.33, "RPBE": 681.44, "PBEsol": 681.51}, {"member": "ClF3", "note": "1s of F, bonded to Pt of the surface; the mean of 1 at 681.36 and 1 at 681.93 in r²SCAN; its sort is unchecked against measurements", "r²SCAN": 681.65, "RPBE": 681.74, "PBEsol": 681.82}], "agreement": {"margin": 0.1, "all methods": {"on_each_member's_sign": {"agree": 2, "disagree": 0}, "on_each_pair's_order": {"agree": 1, "disagree": 0}}, "RPBE against r²SCAN": {"on_each_member's_sign": {"agree": 2, "disagree": 0}, "on_each_pair's_order": {"agree": 1, "disagree": 0}, "mean_difference": 0.1, "mean_absolute_difference_as_percent_of_the_mean_size": 0.0, "mean_absolute_difference_in_changes_between_members_as_percent_of_their_mean_size": 6.2}, "PBEsol against r²SCAN": {"on_each_member's_sign": {"agree": 2, "disagree": 0}, "on_each_pair's_order": {"agree": 1, "disagree": 0}, "mean_difference": 0.175, "mean_absolute_difference_as_percent_of_the_mean_size": 0.0, "mean_absolute_difference_in_changes_between_members_as_percent_of_their_mean_size": 3.1}}}, {"quantity": "shift of the named atom's line from the free molecule's, in eV", "methods_and_checks": ["Plane-wave PAW DFT in VASP 6.6.1, as the difference of total energies with and without a core hole, corrected on a surface for the hole's periodic images. Each functional takes the same structure, which r²SCAN+rVV10 in our DFT code relaxed, mostly from a learned potential's proposal. Each element's binding energies are tied to one measured line, so the functionals' agreement on their size shows little, and it's their changes between members that test them. The runs have a frozen core, and on our test molecules r²SCAN's 2p shifts of Al, Si, P and S were on average 6 to 7% larger than all-electron PySCF's, by up to 0.6 eV, and some metals' were off by as large a share or more. A small shift whose initial- and final-state parts nearly cancel can be off by a larger one. A member with unlike atoms of an element gives the sort that its note names. Unless the quantity names an element, that atom can be of another element from one member to the next, as the one that binds comes first. Outside metals each face has its own zero, its vacuum level, so a change of binding energy between faces includes that of their potentials, and spectra wouldn't show it as it stands. Members can differ in their site and coverage, and their own records have the known errors."], "members": [{"member": "NF3", "note": "1s of F, bonded to Pt of the surface; counted from free NF3's F bonded to N; its sort is unchecked against measurements", "r²SCAN": -7.68, "RPBE": -7.62, "PBEsol": -7.42}, {"member": "ClF3", "note": "2p3/2 of Cl in ClF, bonded to F, and to Pt of the surface; counted from free ClF3's Cl bonded to 3 F; its sort is unchecked against measurements", "r²SCAN": -7.54, "RPBE": -7.51, "PBEsol": -7.26}], "agreement": {"margin": 0.1, "all methods": {"on_each_member's_sign": {"agree": 2, "disagree": 0}, "on_each_pair's_order": {"agree": 1, "disagree": 0}}, "RPBE against r²SCAN": {"on_each_member's_sign": {"agree": 2, "disagree": 0}, "on_each_pair's_order": {"agree": 1, "disagree": 0}, "mean_difference": 0.045, "mean_absolute_difference_as_percent_of_the_mean_size": 0.6, "mean_absolute_difference_in_changes_between_members_as_percent_of_their_mean_size": 21.4}, "PBEsol against r²SCAN": {"on_each_member's_sign": {"agree": 2, "disagree": 0}, "on_each_pair's_order": {"agree": 1, "disagree": 0}, "mean_difference": 0.27, "mean_absolute_difference_as_percent_of_the_mean_size": 3.5, "mean_absolute_difference_in_changes_between_members_as_percent_of_their_mean_size": 14.3}}}, {"quantity": "shift from the substrate's own line, of a surface atom that the species has changed, in eV", "methods_and_checks": ["Plane-wave PAW DFT in VASP 6.6.1, as the difference of total energies with and without a core hole, corrected on a surface for the hole's periodic images. Each functional takes the same structure, which r²SCAN+rVV10 in our DFT code relaxed, mostly from a learned potential's proposal. Each element's binding energies are tied to one measured line, so the functionals' agreement on their size shows little, and it's their changes between members that test them. The runs have a frozen core, and on our test molecules r²SCAN's 2p shifts of Al, Si, P and S were on average 6 to 7% larger than all-electron PySCF's, by up to 0.6 eV, and some metals' were off by as large a share or more. A small shift whose initial- and final-state parts nearly cancel can be off by a larger one. A member with unlike atoms of an element gives the sort that its note names. Unless the quantity names an element, that atom can be of another element from one member to the next, as the one that binds comes first. Outside metals each face has its own zero, its vacuum level, so a change of binding energy between faces includes that of their potentials, and spectra wouldn't show it as it stands. Members can differ in their site and coverage, and their own records have the known errors."], "members": [{"member": "NF3", "note": "4f7/2 of surface Pt bonded to 9 Pt, and to N of the species; its sort is unchecked against measurements", "r²SCAN": 1.51, "RPBE": 1.36, "PBEsol": 1.33}, {"member": "ClF3", "note": "4f7/2 of surface Pt bonded to 9 Pt, and to F of the species; its sort is unchecked against measurements", "r²SCAN": 0.21, "RPBE": 0.15, "PBEsol": 0.15}], "agreement": {"margin": 0.1, "all methods": {"on_each_member's_sign": {"agree": 2, "disagree": 0}, "on_each_pair's_order": {"agree": 1, "disagree": 0}}, "RPBE against r²SCAN": {"on_each_member's_sign": {"agree": 2, "disagree": 0}, "on_each_pair's_order": {"agree": 1, "disagree": 0}, "mean_difference": -0.105, "mean_absolute_difference_as_percent_of_the_mean_size": 12.2, "mean_absolute_difference_in_changes_between_members_as_percent_of_their_mean_size": 6.9}, "PBEsol against r²SCAN": {"on_each_member's_sign": {"agree": 2, "disagree": 0}, "on_each_pair's_order": {"agree": 1, "disagree": 0}, "mean_difference": -0.12, "mean_absolute_difference_as_percent_of_the_mean_size": 14.0, "mean_absolute_difference_in_changes_between_members_as_percent_of_their_mean_size": 9.2}}}]}